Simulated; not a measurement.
{"series": "A molecule breaks one of a surface atom's bonds (the etchant: HF; the proton's relay: none; the surface: Si(100)-(2×1), with one H on each dimer atom; the site: 1; the bond: to *SiH (a dimer bond); the atom's end groups: F; the atom's bonds to the solid: 3)", "what_changes": "the strain, in %", "about": "These values are gathered from the members' own records, and the series may have further members that aren't given here. A pair of members is compared in the methods that have both. The methods disagree on it if two put it in opposite orders, each by more than any stated margin, and it's otherwise too close to tell if one is within that margin. Signs are counted likewise. A percentage is null where the mean size is within the margin. Agreement between methods doesn't show that they're right.", "quantities": [{"quantity": "the barrier from the lowest earlier minimum on the surface to the saddle, in eV", "methods_and_checks": ["Plane-wave PAW DFT on slabs in the DFT code, with no zero-point terms. A learned potential proposed the structures, r²SCAN+rVV10 converged them, and any other method is a single point on those. Where 17 saddles from the same search were set against experiments, mostly for small molecules on silicon and metals, r²SCAN+rVV10's energy from the gas was off by 0.38 eV on average (70% of their mean size), and too low in 16. Against seven measured activation energies of eliminations from silanes, halodisilanes and germanes in the gas, r²SCAN+rVV10 with zero-point terms was off by 0.18 eV on average (8%), and missed our mark on the changes between like reactions (0.28 eV off, or about 100% of their mean size). On those molecules ωB97M-V (7%) and CCSD(T) (5%) met our marks. The highest step of one atom's removal didn't predict the measured activation energies of eight whole etches of Si and SiO₂, and missed our mark. Three of those, all by halogens or their atoms, had a stage for which no path to a stable product was found, and the other five were off by 0.8 eV on average (about 80%). RPBE has no dispersion term, so can put a state that dispersion binds, as it does a large adsorbed molecule, far too high. The methods' agreement is therefore also counted without it. A value “on a cluster” is a hybrid's on the slab, corrected to the named method on a cluster that is cut from it, and so isn't independent of that hybrid's."], "members": [{"member": "-2", "note": "Its own record lists a doubt.", "r²SCAN+rVV10": 1.47, "CCSD(T) on a cluster": 1.75, "HSE06-D3(BJ)": 1.57, "rev-vdW-DF2": 1.41, "RPBE": 1.49, "ωB97M-V": 1.62}, {"member": "0", "note": "Its own record lists a doubt.", "r²SCAN+rVV10": 1.46, "CCSD(T) on a cluster": 1.74, "HSE06-D3(BJ)": 1.55, "rev-vdW-DF2": 1.4, "RPBE": 1.48, "ωB97M-V": 1.61}], "agreement": {"margin": 0.03, "all methods but CCSD(T) on a cluster and RPBE": {"on_each_member's_sign": {"agree": 2, "disagree": 0}, "on_each_pair's_order": {"agree": 0, "disagree": 0, "too_close_to_tell": 1}}, "all methods": {"on_each_member's_sign": {"agree": 2, "disagree": 0}, "on_each_pair's_order": {"agree": 0, "disagree": 0, "too_close_to_tell": 1}}, "HSE06-D3(BJ) against r²SCAN+rVV10": {"on_each_member's_sign": {"agree": 2, "disagree": 0}, "on_each_pair's_order": {"agree": 0, "disagree": 0, "too_close_to_tell": 1}, "mean_difference": 0.095, "mean_absolute_difference_as_percent_of_the_mean_size": 6.5, "mean_absolute_difference_in_changes_between_members_as_percent_of_their_mean_size": null}, "rev-vdW-DF2 against r²SCAN+rVV10": {"on_each_member's_sign": {"agree": 2, "disagree": 0}, "on_each_pair's_order": {"agree": 0, "disagree": 0, "too_close_to_tell": 1}, "mean_difference": -0.06, "mean_absolute_difference_as_percent_of_the_mean_size": 4.1, "mean_absolute_difference_in_changes_between_members_as_percent_of_their_mean_size": null}, "ωB97M-V against r²SCAN+rVV10": {"on_each_member's_sign": {"agree": 2, "disagree": 0}, "on_each_pair's_order": {"agree": 0, "disagree": 0, "too_close_to_tell": 1}, "mean_difference": 0.15, "mean_absolute_difference_as_percent_of_the_mean_size": 10.2, "mean_absolute_difference_in_changes_between_members_as_percent_of_their_mean_size": null}, "CCSD(T) on a cluster against r²SCAN+rVV10": {"on_each_member's_sign": {"agree": 2, "disagree": 0}, "on_each_pair's_order": {"agree": 0, "disagree": 0, "too_close_to_tell": 1}, "mean_difference": 0.28, "mean_absolute_difference_as_percent_of_the_mean_size": 19.1, "mean_absolute_difference_in_changes_between_members_as_percent_of_their_mean_size": null}, "RPBE against r²SCAN+rVV10": {"on_each_member's_sign": {"agree": 2, "disagree": 0}, "on_each_pair's_order": {"agree": 0, "disagree": 0, "too_close_to_tell": 1}, "mean_difference": 0.02, "mean_absolute_difference_as_percent_of_the_mean_size": 1.4, "mean_absolute_difference_in_changes_between_members_as_percent_of_their_mean_size": null}}}, {"quantity": "the largest rise on the whole way from the reactants to the products, any desorption included, in eV", "methods_and_checks": ["Plane-wave PAW DFT on slabs in the DFT code, with no zero-point terms. A learned potential proposed the structures, r²SCAN+rVV10 converged them, and any other method is a single point on those. Where 17 saddles from the same search were set against experiments, mostly for small molecules on silicon and metals, r²SCAN+rVV10's energy from the gas was off by 0.38 eV on average (70% of their mean size), and too low in 16. Against seven measured activation energies of eliminations from silanes, halodisilanes and germanes in the gas, r²SCAN+rVV10 with zero-point terms was off by 0.18 eV on average (8%), and missed our mark on the changes between like reactions (0.28 eV off, or about 100% of their mean size). On those molecules ωB97M-V (7%) and CCSD(T) (5%) met our marks. The highest step of one atom's removal didn't predict the measured activation energies of eight whole etches of Si and SiO₂, and missed our mark. Three of those, all by halogens or their atoms, had a stage for which no path to a stable product was found, and the other five were off by 0.8 eV on average (about 80%). RPBE has no dispersion term, so can put a state that dispersion binds, as it does a large adsorbed molecule, far too high. The methods' agreement is therefore also counted without it. A value “on a cluster” is a hybrid's on the slab, corrected to the named method on a cluster that is cut from it, and so isn't independent of that hybrid's."], "members": [{"member": "-2", "note": "Its own record lists a doubt.", "r²SCAN+rVV10": 1.47, "CCSD(T) on a cluster": 1.75, "HSE06-D3(BJ)": 1.57, "rev-vdW-DF2": 1.41, "RPBE": 1.49, "ωB97M-V": 1.62}, {"member": "0", "note": "Its own record lists a doubt.", "r²SCAN+rVV10": 1.46, "CCSD(T) on a cluster": 1.74, "HSE06-D3(BJ)": 1.55, "rev-vdW-DF2": 1.4, "RPBE": 1.48, "ωB97M-V": 1.61}], "agreement": {"margin": 0.03, "all methods but CCSD(T) on a cluster and RPBE": {"on_each_member's_sign": {"agree": 2, "disagree": 0}, "on_each_pair's_order": {"agree": 0, "disagree": 0, "too_close_to_tell": 1}}, "all methods": {"on_each_member's_sign": {"agree": 2, "disagree": 0}, "on_each_pair's_order": {"agree": 0, "disagree": 0, "too_close_to_tell": 1}}, "HSE06-D3(BJ) against r²SCAN+rVV10": {"on_each_member's_sign": {"agree": 2, "disagree": 0}, "on_each_pair's_order": {"agree": 0, "disagree": 0, "too_close_to_tell": 1}, "mean_difference": 0.095, "mean_absolute_difference_as_percent_of_the_mean_size": 6.5, "mean_absolute_difference_in_changes_between_members_as_percent_of_their_mean_size": null}, "rev-vdW-DF2 against r²SCAN+rVV10": {"on_each_member's_sign": {"agree": 2, "disagree": 0}, "on_each_pair's_order": {"agree": 0, "disagree": 0, "too_close_to_tell": 1}, "mean_difference": -0.06, "mean_absolute_difference_as_percent_of_the_mean_size": 4.1, "mean_absolute_difference_in_changes_between_members_as_percent_of_their_mean_size": null}, "ωB97M-V against r²SCAN+rVV10": {"on_each_member's_sign": {"agree": 2, "disagree": 0}, "on_each_pair's_order": {"agree": 0, "disagree": 0, "too_close_to_tell": 1}, "mean_difference": 0.15, "mean_absolute_difference_as_percent_of_the_mean_size": 10.2, "mean_absolute_difference_in_changes_between_members_as_percent_of_their_mean_size": null}, "CCSD(T) on a cluster against r²SCAN+rVV10": {"on_each_member's_sign": {"agree": 2, "disagree": 0}, "on_each_pair's_order": {"agree": 0, "disagree": 0, "too_close_to_tell": 1}, "mean_difference": 0.28, "mean_absolute_difference_as_percent_of_the_mean_size": 19.1, "mean_absolute_difference_in_changes_between_members_as_percent_of_their_mean_size": null}, "RPBE against r²SCAN+rVV10": {"on_each_member's_sign": {"agree": 2, "disagree": 0}, "on_each_pair's_order": {"agree": 0, "disagree": 0, "too_close_to_tell": 1}, "mean_difference": 0.02, "mean_absolute_difference_as_percent_of_the_mean_size": 1.4, "mean_absolute_difference_in_changes_between_members_as_percent_of_their_mean_size": null}}}, {"quantity": "the saddle's energy from the gas, in eV", "methods_and_checks": ["Plane-wave PAW DFT on slabs in the DFT code, with no zero-point terms. A learned potential proposed the structures, r²SCAN+rVV10 converged them, and any other method is a single point on those. Where 17 saddles from the same search were set against experiments, mostly for small molecules on silicon and metals, r²SCAN+rVV10's energy from the gas was off by 0.38 eV on average (70% of their mean size), and too low in 16. Against seven measured activation energies of eliminations from silanes, halodisilanes and germanes in the gas, r²SCAN+rVV10 with zero-point terms was off by 0.18 eV on average (8%), and missed our mark on the changes between like reactions (0.28 eV off, or about 100% of their mean size). On those molecules ωB97M-V (7%) and CCSD(T) (5%) met our marks. The highest step of one atom's removal didn't predict the measured activation energies of eight whole etches of Si and SiO₂, and missed our mark. Three of those, all by halogens or their atoms, had a stage for which no path to a stable product was found, and the other five were off by 0.8 eV on average (about 80%). RPBE has no dispersion term, so can put a state that dispersion binds, as it does a large adsorbed molecule, far too high. The methods' agreement is therefore also counted without it. A value “on a cluster” is a hybrid's on the slab, corrected to the named method on a cluster that is cut from it, and so isn't independent of that hybrid's."], "members": [{"member": "-2", "note": "Its own record lists a doubt.", "r²SCAN+rVV10": 1.09, "CCSD(T) on a cluster": 1.41, "HSE06-D3(BJ)": 1.25, "rev-vdW-DF2": 1.08, "RPBE": 1.44, "ωB97M-V": 1.25}, {"member": "0", "note": "Its own record lists a doubt.", "r²SCAN+rVV10": 1.08, "CCSD(T) on a cluster": 1.39, "HSE06-D3(BJ)": 1.22, "rev-vdW-DF2": 1.06, "RPBE": 1.42, "ωB97M-V": 1.23}], "agreement": {"margin": 0.03, "all methods but CCSD(T) on a cluster and RPBE": {"on_each_member's_sign": {"agree": 2, "disagree": 0}, "on_each_pair's_order": {"agree": 0, "disagree": 0, "too_close_to_tell": 1}}, "all methods": {"on_each_member's_sign": {"agree": 2, "disagree": 0}, "on_each_pair's_order": {"agree": 0, "disagree": 0, "too_close_to_tell": 1}}, "HSE06-D3(BJ) against r²SCAN+rVV10": {"on_each_member's_sign": {"agree": 2, "disagree": 0}, "on_each_pair's_order": {"agree": 0, "disagree": 0, "too_close_to_tell": 1}, "mean_difference": 0.15, "mean_absolute_difference_as_percent_of_the_mean_size": 13.8, "mean_absolute_difference_in_changes_between_members_as_percent_of_their_mean_size": null}, "rev-vdW-DF2 against r²SCAN+rVV10": {"on_each_member's_sign": {"agree": 2, "disagree": 0}, "on_each_pair's_order": {"agree": 0, "disagree": 0, "too_close_to_tell": 1}, "mean_difference": -0.015, "mean_absolute_difference_as_percent_of_the_mean_size": 1.4, "mean_absolute_difference_in_changes_between_members_as_percent_of_their_mean_size": null}, "ωB97M-V against r²SCAN+rVV10": {"on_each_member's_sign": {"agree": 2, "disagree": 0}, "on_each_pair's_order": {"agree": 0, "disagree": 0, "too_close_to_tell": 1}, "mean_difference": 0.155, "mean_absolute_difference_as_percent_of_the_mean_size": 14.3, "mean_absolute_difference_in_changes_between_members_as_percent_of_their_mean_size": null}, "CCSD(T) on a cluster against r²SCAN+rVV10": {"on_each_member's_sign": {"agree": 2, "disagree": 0}, "on_each_pair's_order": {"agree": 0, "disagree": 0, "too_close_to_tell": 1}, "mean_difference": 0.315, "mean_absolute_difference_as_percent_of_the_mean_size": 29.0, "mean_absolute_difference_in_changes_between_members_as_percent_of_their_mean_size": null}, "RPBE against r²SCAN+rVV10": {"on_each_member's_sign": {"agree": 2, "disagree": 0}, "on_each_pair's_order": {"agree": 0, "disagree": 0, "too_close_to_tell": 1}, "mean_difference": 0.345, "mean_absolute_difference_as_percent_of_the_mean_size": 31.8, "mean_absolute_difference_in_changes_between_members_as_percent_of_their_mean_size": null}}}, {"quantity": "the adsorption energy, in eV", "methods_and_checks": ["Plane-wave PAW DFT on slabs in the DFT code, with no zero-point terms. A learned potential proposed the structures, r²SCAN+rVV10 converged them, and any other method is a single point on those. Where 17 saddles from the same search were set against experiments, mostly for small molecules on silicon and metals, r²SCAN+rVV10's energy from the gas was off by 0.38 eV on average (70% of their mean size), and too low in 16. Against seven measured activation energies of eliminations from silanes, halodisilanes and germanes in the gas, r²SCAN+rVV10 with zero-point terms was off by 0.18 eV on average (8%), and missed our mark on the changes between like reactions (0.28 eV off, or about 100% of their mean size). On those molecules ωB97M-V (7%) and CCSD(T) (5%) met our marks. The highest step of one atom's removal didn't predict the measured activation energies of eight whole etches of Si and SiO₂, and missed our mark. Three of those, all by halogens or their atoms, had a stage for which no path to a stable product was found, and the other five were off by 0.8 eV on average (about 80%). RPBE has no dispersion term, so can put a state that dispersion binds, as it does a large adsorbed molecule, far too high. The methods' agreement is therefore also counted without it. A value “on a cluster” is a hybrid's on the slab, corrected to the named method on a cluster that is cut from it, and so isn't independent of that hybrid's."], "members": [{"member": "-2", "note": "Its own record lists a doubt.", "r²SCAN+rVV10": -0.38, "CCSD(T) on a cluster": -0.34, "HSE06-D3(BJ)": -0.32, "rev-vdW-DF2": -0.33, "RPBE": -0.05, "ωB97M-V": -0.37}, {"member": "0", "note": "Its own record lists a doubt.", "r²SCAN+rVV10": -0.39, "CCSD(T) on a cluster": -0.35, "HSE06-D3(BJ)": -0.33, "rev-vdW-DF2": -0.34, "RPBE": -0.07, "ωB97M-V": -0.38}], "agreement": {"margin": 0.03, "all methods but CCSD(T) on a cluster and RPBE": {"on_each_member's_sign": {"agree": 2, "disagree": 0}, "on_each_pair's_order": {"agree": 0, "disagree": 0, "too_close_to_tell": 1}}, "all methods": {"on_each_member's_sign": {"agree": 2, "disagree": 0}, "on_each_pair's_order": {"agree": 0, "disagree": 0, "too_close_to_tell": 1}}, "HSE06-D3(BJ) against r²SCAN+rVV10": {"on_each_member's_sign": {"agree": 2, "disagree": 0}, "on_each_pair's_order": {"agree": 0, "disagree": 0, "too_close_to_tell": 1}, "mean_difference": 0.06, "mean_absolute_difference_as_percent_of_the_mean_size": 15.6, "mean_absolute_difference_in_changes_between_members_as_percent_of_their_mean_size": null}, "rev-vdW-DF2 against r²SCAN+rVV10": {"on_each_member's_sign": {"agree": 2, "disagree": 0}, "on_each_pair's_order": {"agree": 0, "disagree": 0, "too_close_to_tell": 1}, "mean_difference": 0.05, "mean_absolute_difference_as_percent_of_the_mean_size": 13.0, "mean_absolute_difference_in_changes_between_members_as_percent_of_their_mean_size": null}, "ωB97M-V against r²SCAN+rVV10": {"on_each_member's_sign": {"agree": 2, "disagree": 0}, "on_each_pair's_order": {"agree": 0, "disagree": 0, "too_close_to_tell": 1}, "mean_difference": 0.01, "mean_absolute_difference_as_percent_of_the_mean_size": 2.6, "mean_absolute_difference_in_changes_between_members_as_percent_of_their_mean_size": null}, "CCSD(T) on a cluster against r²SCAN+rVV10": {"on_each_member's_sign": {"agree": 2, "disagree": 0}, "on_each_pair's_order": {"agree": 0, "disagree": 0, "too_close_to_tell": 1}, "mean_difference": 0.04, "mean_absolute_difference_as_percent_of_the_mean_size": 10.4, "mean_absolute_difference_in_changes_between_members_as_percent_of_their_mean_size": null}, "RPBE against r²SCAN+rVV10": {"on_each_member's_sign": {"agree": 2, "disagree": 0}, "on_each_pair's_order": {"agree": 0, "disagree": 0, "too_close_to_tell": 1}, "mean_difference": 0.325, "mean_absolute_difference_as_percent_of_the_mean_size": 84.4, "mean_absolute_difference_in_changes_between_members_as_percent_of_their_mean_size": null}}}, {"quantity": "the reaction energy, in eV", "methods_and_checks": ["Plane-wave PAW DFT on slabs in the DFT code, with no zero-point terms. A learned potential proposed the structures, r²SCAN+rVV10 converged them, and any other method is a single point on those. Where 17 saddles from the same search were set against experiments, mostly for small molecules on silicon and metals, r²SCAN+rVV10's energy from the gas was off by 0.38 eV on average (70% of their mean size), and too low in 16. Against seven measured activation energies of eliminations from silanes, halodisilanes and germanes in the gas, r²SCAN+rVV10 with zero-point terms was off by 0.18 eV on average (8%), and missed our mark on the changes between like reactions (0.28 eV off, or about 100% of their mean size). On those molecules ωB97M-V (7%) and CCSD(T) (5%) met our marks. The highest step of one atom's removal didn't predict the measured activation energies of eight whole etches of Si and SiO₂, and missed our mark. Three of those, all by halogens or their atoms, had a stage for which no path to a stable product was found, and the other five were off by 0.8 eV on average (about 80%). RPBE has no dispersion term, so can put a state that dispersion binds, as it does a large adsorbed molecule, far too high. The methods' agreement is therefore also counted without it. A value “on a cluster” is a hybrid's on the slab, corrected to the named method on a cluster that is cut from it, and so isn't independent of that hybrid's."], "members": [{"member": "-2", "note": "Its own record lists a doubt.", "r²SCAN+rVV10": -1.51, "CCSD(T) on a cluster": -1.49, "HSE06-D3(BJ)": -1.31, "rev-vdW-DF2": -1.36, "RPBE": -0.87, "ωB97M-V": -1.56}, {"member": "0", "note": "Its own record lists a doubt.", "r²SCAN+rVV10": -1.59, "CCSD(T) on a cluster": -1.57, "HSE06-D3(BJ)": -1.38, "rev-vdW-DF2": -1.43, "RPBE": -0.97, "ωB97M-V": -1.64}], "agreement": {"margin": 0.03, "all methods but CCSD(T) on a cluster and RPBE": {"on_each_member's_sign": {"agree": 2, "disagree": 0}, "on_each_pair's_order": {"agree": 1, "disagree": 0}}, "all methods": {"on_each_member's_sign": {"agree": 2, "disagree": 0}, "on_each_pair's_order": {"agree": 1, "disagree": 0}}, "HSE06-D3(BJ) against r²SCAN+rVV10": {"on_each_member's_sign": {"agree": 2, "disagree": 0}, "on_each_pair's_order": {"agree": 1, "disagree": 0}, "mean_difference": 0.205, "mean_absolute_difference_as_percent_of_the_mean_size": 13.2, "mean_absolute_difference_in_changes_between_members_as_percent_of_their_mean_size": 12.5}, "rev-vdW-DF2 against r²SCAN+rVV10": {"on_each_member's_sign": {"agree": 2, "disagree": 0}, "on_each_pair's_order": {"agree": 1, "disagree": 0}, "mean_difference": 0.155, "mean_absolute_difference_as_percent_of_the_mean_size": 10.0, "mean_absolute_difference_in_changes_between_members_as_percent_of_their_mean_size": 12.5}, "ωB97M-V against r²SCAN+rVV10": {"on_each_member's_sign": {"agree": 2, "disagree": 0}, "on_each_pair's_order": {"agree": 1, "disagree": 0}, "mean_difference": -0.05, "mean_absolute_difference_as_percent_of_the_mean_size": 3.2, "mean_absolute_difference_in_changes_between_members_as_percent_of_their_mean_size": 0.0}, "CCSD(T) on a cluster against r²SCAN+rVV10": {"on_each_member's_sign": {"agree": 2, "disagree": 0}, "on_each_pair's_order": {"agree": 1, "disagree": 0}, "mean_difference": 0.02, "mean_absolute_difference_as_percent_of_the_mean_size": 1.3, "mean_absolute_difference_in_changes_between_members_as_percent_of_their_mean_size": 0.0}, "RPBE against r²SCAN+rVV10": {"on_each_member's_sign": {"agree": 2, "disagree": 0}, "on_each_pair's_order": {"agree": 1, "disagree": 0}, "mean_difference": 0.63, "mean_absolute_difference_as_percent_of_the_mean_size": 40.6, "mean_absolute_difference_in_changes_between_members_as_percent_of_their_mean_size": 25.0}}}]}